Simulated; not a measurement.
{"title": "Diffusion of H through NiSi, as an interstitial", "series": ["H in silicides, between the sites", "Light impurities in NiSi, between the sites"], "method": "Plane-wave PAW DFT in VASP 6.6.1, in a neutral periodic cell of the ideal crystal, of fixed size, with no spin–orbit coupling. The supercells have no spin, though PBEsol tested the guest's main structures for a moment. The learned potentials PET-MAD-S 1.6 and PET-OMat-S 1.0 proposed structures and shaped the optimiser's steps, and give none of the values. r²SCAN relaxed them with quicker settings: a coarse 2×2×2 k-mesh, a smearing of 0.2 eV, a cutoff of 400 eV, and softer PAW datasets, some with fewer semicore shells. Those also gave the guest's force constants, by central differences with the host held still. Its final energies are single points at 500 eV, with the recommended or harder datasets, on a 5×5×5 mesh in the coarse mesh's density (Harris's energy), extrapolated from a smearing of 0.1 eV to none. For those each structure was given any symmetry that it had within 0.1 Å, and stretched to those datasets' lattice, which was relaxed at 800 eV. r²SCAN+rVV10, PBEsol and RPBE gave single points at those structures on the coarse mesh, stretched to each one's own lattice (for r²SCAN+rVV10 only to first order, by the pressure), and take r²SCAN's correction for the mesh and its force constants. Each relaxed its own gases and elements.", "search": "Between them the potentials found 20 forms and tried 97 paths. r²SCAN's runs on those that could matter numbered 23 for single points, 4 for relaxations and 5 for searches for saddles. Each new saddle that converged was followed down to its ends. Twenty random cases were searched again, harder and from another seed but with the same potentials. They gave no path that was over 0.02 eV (1%) lower. The guest may push out a host atom that stays near, but the crystal has no other defect. In a real film, grain boundaries are often much faster than the lattice.", "definitions": "A migration barrier is the highest saddle of the lowest path found on which the guest can travel without end in those directions, over its lowest form. Directions are on the conventional cell's three axes. The diffusivity is a lone interstitial's, from harmonic transition-state theory for each hop found, summed over the crystal's network of them. It counts only the guest's own vibrations, and leaves out the host's, tunnelling, recrossing, expansion, melting and changes of phase. The theory fails where a barrier is under a few kT, and an error of 0.1 eV is 0.75 decades at 400 °C. The activation energy and D₀ are those of the tangent to ln D against 1/kT. The permeability is the interstitials' steady flux times a film's thickness, with 1 bar of each named gas on one side and no guest on the other. It assumes a dilute solution, surfaces in equilibrium with the gases, and that no compound of the guest forms, so under a reactive gas it's only a coefficient, to be scaled down to the guest's real activity. A relaxation volume is the defect's swelling of the crystal at a fixed shape: the rise in the cell's pressure times its volume, over the bulk modulus for an even scaling of the perfect crystal. A free crystal's can differ much where the crystal is anisotropic or its atoms shift under pressure, and a small one even in sign. The strain energy is roughly what the even swelling would release, and hasn't been taken off.", "known_errors": "The main method was set against measurements of hydrogen in compounds: 1 of its activation energies was off by 22% (0.10 eV too high). That had too few cases for a verdict. Any other quantity here is unchecked. In tests, a still finer mesh moved barriers by up to 0.04 eV (3%) in eight cases, harder datasets at 600 eV by up to 0.01 eV (1%) in six, and a self-consistent density by as much in five. The fine mesh's own correction can be 0.2 eV (about 10%), so the path that the coarse one chose may not be quite the lowest. The cell's size wasn't tested. Relaxation volumes come from the coarse mesh, and were up to 12% off for five interstitials, and probably about 20% for copper's vacancy, though one doubtful test gave 50%. A hop that seemed to lie well under the highest had only one single point, which can miss its top.", "host": {"name": "NiSi", "structure": "MnP type", "space_group": "Pnma (62)", "r²SCAN lattice constants, Å": [5.109, 3.343, 5.572], "r²SCAN bulk modulus, under a uniform stretch with no relaxation, GPa": 191, "supercell": "96 sites, about 11 Å or more from their images", "formation energy, eV per atom": {"r²SCAN": -0.48, "r²SCAN+rVV10": -0.49, "PBEsol": -0.59, "RPBE": -0.47}, "r²SCAN mean Bader charges, e": {"Ni": -0.55, "Si": 0.55}}, "traps": "In r²SCAN, the Ni vacancy binds this guest by 0.35 eV. In r²SCAN, the Si vacancy binds this guest by 1.28 eV. Such traps lower the effective diffusivity, but not the steady permeation by interstitials.", "values": {"migration barrier along [0 1 0], eV": {"static": {"r²SCAN": 0.28, "r²SCAN+rVV10": 0.3, "PBEsol": 0.36, "RPBE": 0.29}, "with zero-point energies": {"r²SCAN": 0.29, "r²SCAN+rVV10": 0.31, "PBEsol": 0.37, "RPBE": 0.3}}, "migration barrier in all three dimensions, eV": {"static": {"r²SCAN": 0.49, "r²SCAN+rVV10": 0.49, "PBEsol": 0.46, "RPBE": 0.41}, "with zero-point energies": {"r²SCAN": 0.48, "r²SCAN+rVV10": 0.48, "PBEsol": 0.45, "RPBE": 0.4}}, "agreement": "r²SCAN, r²SCAN+rVV10, PBEsol and RPBE put the lowest static barrier from 0.28 to 0.36 eV, a spread of 29% of r²SCAN's value.", "diffusivity in the fastest direction": {"direction, in r²SCAN at 400 °C": "along [0 1 0]", "log₁₀ D, with D in m²/s": {"100 °C": {"r²SCAN": -10.4, "r²SCAN+rVV10": -10.6, "PBEsol": -11.4, "RPBE": -10.4}, "400 °C": {"r²SCAN": -8.4, "r²SCAN+rVV10": -8.5, "PBEsol": -9.0, "RPBE": -8.4}, "800 °C": {"r²SCAN": -7.5, "r²SCAN+rVV10": -7.6, "PBEsol": -7.9, "RPBE": -7.5}}, "activation energy at 400 °C, eV": {"r²SCAN": 0.32, "r²SCAN+rVV10": 0.34, "PBEsol": 0.4, "RPBE": 0.33}, "log₁₀ D₀ at 400 °C, with D₀ in m²/s": {"r²SCAN": -6.0, "r²SCAN+rVV10": -6.0, "PBEsol": -6.0, "RPBE": -6.0}}, "diffusivity in the slowest direction": {"direction, in r²SCAN at 400 °C": "along [1 0 0]", "log₁₀ D, with D in m²/s": {"100 °C": {"r²SCAN": -12.5, "r²SCAN+rVV10": -12.5, "PBEsol": -12.1, "RPBE": -11.5}, "400 °C": {"r²SCAN": -9.5, "r²SCAN+rVV10": -9.5, "PBEsol": -9.3, "RPBE": -9.0}, "800 °C": {"r²SCAN": -8.2, "r²SCAN+rVV10": -8.2, "PBEsol": -8.1, "RPBE": -7.9}}, "activation energy at 400 °C, eV": {"r²SCAN": 0.48, "r²SCAN+rVV10": 0.49, "PBEsol": 0.44, "RPBE": 0.41}, "log₁₀ D₀ at 400 °C, with D₀ in m²/s": {"r²SCAN": -5.9, "r²SCAN+rVV10": -5.9, "PBEsol": -6.0, "RPBE": -5.9}}, "r²SCAN's diffusivity of deuterium over that of H": {"100 °C": 1.0, "400 °C": 0.84, "800 °C": 0.77}, "log₁₀ of the permeability in the fastest direction, in atoms m⁻¹ s⁻¹": {"under H₂": {"100 °C": {"r²SCAN": 1.3, "r²SCAN+rVV10": 1.5, "PBEsol": 3.4, "RPBE": 0.2}, "400 °C": {"r²SCAN": 9.3, "r²SCAN+rVV10": 9.4, "PBEsol": 10.4, "RPBE": 8.7}, "800 °C": {"r²SCAN": 13.1, "r²SCAN+rVV10": 13.1, "PBEsol": 13.8, "RPBE": 12.7}}}}, "the lowest form, in r²SCAN": {"form": "The guest lies 1.67 Å from the nearest site, which is one of Ni.", "guest's nearest atoms' distances, Å": {"Ni": [1.68, 1.74, 1.74], "Si": [1.89, 1.99]}, "guest's Bader charge, e": -0.29, "guest's Bader volume, Å³": 3.2, "quanta of the guest's vibrations, meV": [90, 106, 122], "relaxation volume, Å³": 3.0, "strain energy of the fixed cell, eV": 0.0, "atoms around the guest (x y z from it, Å)": "Ni -0.08 0.00 1.67; Ni -0.13 1.68 -0.45; Ni -0.13 -1.68 -0.45; Si -1.88 0.00 0.19; Si 0.86 0.00 -1.79; Si 1.57 1.70 1.09; Si 1.57 -1.70 1.09; Ni 2.42 1.67 -1.12; Ni 2.42 -1.67 -1.12; Si -1.01 1.66 -2.65; Si -1.01 -1.66 -2.65; Ni -2.68 1.67 -1.12; Ni -2.68 -1.67 -1.12; Si 3.36 0.00 0.15; Ni 2.49 0.00 2.34"}, "the highest saddle for travel along [0 1 0], in r²SCAN": {"on a hop in which": "the guest moves 2.08 Å", "form": "The guest lies 1.34 Å from the nearest site, which is one of Ni.", "guest's nearest atoms' distances, Å": {"Ni": [1.53, 1.54], "Si": [1.78]}, "guest's Bader charge, e": -0.38, "guest's Bader volume, Å³": 3.6, "quanta of the guest's vibrations across the path, meV": [84, 257], "relaxation volume, Å³": 4.5, "strain energy of the fixed cell, eV": 0.01, "atoms around the guest (x y z from it, Å)": "Ni 0.17 0.89 1.24; Ni 0.13 -1.07 -1.09; Si -1.54 0.81 -0.38; Si 1.80 -0.95 0.53; Si 1.05 0.74 -2.27; Ni 0.10 2.46 -0.99; Si -0.76 -0.90 2.42; Ni 0.19 -2.60 1.13; Si -1.51 -2.60 -0.39; Ni -2.42 -0.90 -1.66; Ni -2.36 0.77 1.81; Si 1.80 2.45 0.53; Ni 2.65 -0.92 -1.67; Ni 2.71 0.75 1.80; Si -0.78 -0.92 -3.24; Si -3.31 -0.91 0.53"}, "the highest saddle for travel in all three dimensions, in r²SCAN": {"on a hop in which": "the guest moves 1.97 Å", "form": "The guest lies 1.49 Å from the nearest site, which is one of Ni.", "guest's nearest atoms' distances, Å": {"Ni": [1.51], "Si": [1.77, 1.92, 1.95]}, "guest's Bader charge, e": -0.45, "guest's Bader volume, Å³": 3.7, "quanta of the guest's vibrations across the path, meV": [85, 212], "relaxation volume, Å³": 3.3, "strain energy of the fixed cell, eV": 0.01, "atoms around the guest (x y z from it, Å)": "Ni 0.57 -1.15 0.80; Si 1.59 0.58 -0.51; Si -1.10 0.57 1.46; Si -0.36 -1.18 -1.52; Ni -1.99 -1.13 0.11; Ni 0.56 2.23 0.79; Si -0.31 2.21 -1.42; Ni 0.65 0.53 -2.68; Ni -1.91 0.54 -2.01; Ni -1.99 2.20 0.12; Ni 0.64 0.53 2.91; Si 1.51 -2.82 -0.49; Si -1.04 -2.81 1.38; Ni 3.11 -1.14 0.11; Si 2.25 -1.14 2.32"}, "path": {"about": "These hops can be repeated without end, with any steps between forms that differ by under 0.35 Å, which are taken to have no barrier and aren't listed. Energies here are r²SCAN's with the quicker settings, which can be 0.1 eV or more off, over form A, which is the lowest. A form with no energy wasn't fully relaxed in DFT, and its shape may be a learned potential's.", "forms": {"A": {"energy, eV": 0.0, "form": "The guest lies 1.67 Å from the nearest site, which is one of Ni.", "guest's nearest atoms' distances, Å": {"Ni": [1.68, 1.74, 1.74], "Si": [1.89, 1.99]}}}, "hops": [{"from": "A", "to": "A", "in which": "the guest moves 2.08 Å", "top, eV": 0.27}]}, "run_times": ["a perfect crystal, relaxed in r²SCAN in VASP, 4 runs (1 to 8 atoms): 64 to 976 s each on 32 vCPUs (AMD EPYC, Intel Xeon).", "a perfect crystal, relaxed in PBEsol in VASP, 3 runs (1 to 8 atoms): 35 to 882 s each on 32 vCPUs (AMD EPYC, Intel Xeon).", "a perfect crystal, relaxed in RPBE in VASP, 3 runs (1 to 8 atoms): 33 to 1,000 s each on 32 vCPUs (AMD EPYC, Intel Xeon).", "a perfect crystal, relaxed in r²SCAN+rVV10 in VASP, 3 runs (1 to 8 atoms): 77 to 1,468 s each on 32 vCPUs (AMD EPYC, Intel Xeon).", "a reference gas, relaxed in r²SCAN in VASP, with its vibrations (2 atoms): 197 s on 16 vCPUs (AMD EPYC).", "a reference gas, relaxed in PBEsol in VASP, with its vibrations (2 atoms): 195 s on 16 vCPUs (AMD EPYC).", "a reference gas, relaxed in RPBE in VASP, with its vibrations (2 atoms): 90 s on 16 vCPUs (AMD EPYC).", "a reference gas, relaxed in r²SCAN+rVV10 in VASP, with its vibrations (2 atoms): 550 s on 16 vCPUs (AMD EPYC).", "single points in r²SCAN and r²SCAN+rVV10 in VASP, with Bader charges by critic2, and r²SCAN's levels on the fine mesh, 7 runs (96 to 97 atoms): 2,125 to 8,406 s each on 32 vCPUs (AMD EPYC, Intel Xeon).", "a PBEsol single point in VASP, on the coarse mesh, 7 runs (96 to 97 atoms): 395 to 553 s each on 16 vCPUs (AMD EPYC, Intel Xeon).", "a RPBE single point in VASP, on the coarse mesh, 7 runs (96 to 97 atoms): 487 to 587 s each on 16 vCPUs (AMD EPYC).", "a search for forms and paths with the learned potential PET-MAD-S 1.6, which only proposes structures (97 atoms): 1,445 s on 8 vCPUs (AMD EPYC).", "a search for forms and paths with the learned potential PET-OMat-S 1.0, which only proposes structures (97 atoms): 624 s on 8 vCPUs (AMD EPYC).", "the choice of the next runs, with any further paths from the learned potential PET-MAD-S 1.6, 5 runs: 2 to 3 s each on 4 vCPUs (AMD EPYC, Intel Xeon).", "a r²SCAN single point in VASP, to screen a proposed structure, 23 runs (97 atoms): 398 to 1,086 s each on 16 vCPUs (AMD EPYC, Intel Xeon).", "a r²SCAN relaxation in VASP, with the guest's force constants, 4 runs (97 atoms): 1,234 to 2,948 s each on 32 vCPUs (AMD EPYC, Intel Xeon).", "a r²SCAN search for a saddle in VASP, with the guest's force constants and a descent to its ends, 5 runs (97 atoms): 2,071 to 3,380 s each on 32 vCPUs (AMD EPYC, Intel Xeon).", "PBEsol single points in VASP, with and without spin, 2 runs (97 atoms): 1,334 to 1,678 s each on 16 vCPUs (AMD EPYC)."]}